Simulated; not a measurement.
{"formula": "LiInCl2", "space_group": "Ima2", "property": "band gap", "method": {"name": "HSE06, without phonons or spin–orbit coupling, but for the values that name the coupling", "program": "dft", "known_error": "In our tests on 31 oxides and halides of Zn, Cd, Ga, In, Ge, Sn or Sb, HSE06's gap was nearly always narrower than the measured one, by 0.55 eV on average."}, "notes": ["HSE06's band edges were sought on its k-mesh, at points where the ground state's bands lie at or near their edges, and where its own levels pointed to a narrower gap. So a place that symmetry doesn't fix is usually taken from those bands, and is only rough.", "Coordinates of k are in the reciprocal axes of the conventional cell."], "structure": {"cell": {"a": 6.943, "b": 9.274, "c": 6.223}, "sites": [["Li", "4b", 0.25, 0.1355, 0], ["In", "4b", 0.25, 0.6484, 0.0523], ["Cl", "4a", 0, 0, 0.8471], ["Cl", "4b", 0.25, 0.1284, 0.3702]], "relaxed_in": "r²SCAN+rVV10", "starting_structure": "a calculated one from the Alexandria database"}, "values": {"band_gap_eV": 2.69, "gap_type": "indirect", "valence_top_at": "near k = (0.67, 0, 0)", "conduction_bottom_at": "zone-boundary point k = (0, 1, 0)", "least_direct_gap_eV": 2.76, "least_direct_gap_at": "zone-boundary point k = (0, 1, 0)", "band_gap_with_spin_orbit_eV": 2.66}, "ground_state": {"method": "r²SCAN+rVV10", "program": "dft", "energy_above_hull_meV_per_atom": 34, "band_gap_eV": 2.31, "magnetic_order": "none"}, "notes_on_the_results": {"notes": ["The gap with spin–orbit coupling is HSE06's, less the 0.03 eV that the coupling takes from the gap in r²SCAN on this structure.", "The remaining notes are on the crystal's structure and ground state.", "The crystal's relaxation began in space group Pna2_1 with 16 atoms in the primitive cell, and ended within 0.03 Å of the higher symmetry of space group Ima2."]}, "run_times": {"this_property": ["HSE06 single point with band energies (8 atoms, 48 k-points, bands at 2 k-points): 11 s on 16 vCPUs (Intel Xeon 6975P-C).", "r²SCAN single point, 2 runs (8 atoms): 7 s (48 k-points) and 13 s (192 k-points) on 4 vCPUs (Intel Xeon).", "r²SCAN single point with band energies, 2 runs (8 atoms, 48 k-points): 8 s (bands at 11 k-points) and 18 s (bands at 71 k-points) on 4 vCPUs (Intel Xeon).", "r²SCAN+SOC single point with band energies (8 atoms, 48 k-points, with a search for the band edges over many further k-points): 20 s on 16 vCPUs (Intel Xeon).", "Together these used 11 vCPU-minutes.", "Of these, the runs added for a study of the band edges with spin–orbit coupling (methods run: r²SCAN, r²SCAN+SOC) used 8.4 vCPU-minutes.", "A calculation may also rest on runs that weren't added for it."]}}